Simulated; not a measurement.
{"material": "I4₁/amd YSi₂(001) on Fd-3m PrPt₂(100)", "family": "joints between two conductors", "design": {"substrate": "PrPt2", "film": "YSi2", "fit": 1}, "method": "One abrupt interface between two stoichiometric slabs in vacuum, at 0 K, with the film strained to the substrate. Indices are on the axes of each space group's standard setting. Each crystal was relaxed beforehand in r²SCAN+rVV10 in VASP. The learned potential PET-MAD ranked its faces and endings, and with D3 chose the arrangement, and but for magnetic metals and some other magnets set the film's thinning and inner displacements and each slab's far face, which DFT holds as they are. r²SCAN+rVV10 in our DFT code (PAW, 480 eV, dipole correction) relaxed up to 6 Å on each side of the interface, and the same atoms of each slab alone, for up to three pairs of endings. The values are those of the pair with the highest work of separation less the cost of its two cuts, which is the potential's less what the bare slabs gain in DFT.", "check_against_measurements": {"summary": "The works were compared with published values for 30 pairs. The 6 pairs of solid elements, whose values rest on estimated surface energies, were 0.27 J/m² off (root mean square), but the 24 of a metal on a carbide, nitride or boride, mostly measured as liquid drops and then raised by 28% (the median by which the solid metals' calculated surface energies exceed their liquids' measured surface tensions), were 1.3 J/m² too high on average, and their differences hardly beat predicting none (1.15 against 1.26 J/m²). The work functions of 41 faces, nearly all of elements, were 0.31 eV off, and 0.11 eV too low on average. Works between other compounds, and the distance, are unchecked. About a fifth of the library was added after this comparison: most of its magnets, ordered alloys and semimetals, every crystal of over 24 atoms, and those with Pr, Nd or a noble gas.", "properties": {"work of separation": {"bar": "missed, with an error in a change of 1.18 J/m², against a bar of 0.45 and 1.44 for predicting no change", "least_change_taken_as_resolved": "1.45 J/m²"}, "contact potential": {"bar": "missed, with an error in a change of 0.41 eV, against a bar of 0.30 and 0.82 for predicting no change", "least_change_taken_as_resolved": "0.45 eV"}}}, "warnings": ["The 4f electrons of Pr are held in the core, as for a trivalent atom, by pslibrary's PAW files with an added f projector that was set by agreement with VASP.", "Nothing tests how far the two crystals would react in time, or whether this interface could be grown. Other faces, endings or oxygen contents can give very different values."], "substrate": {"formula": "PrPt2", "space_group": "Fd-3m", "lattice_lengths_A": [7.769, 7.769, 7.769], "face": "(100)", "cells_in_the_ending": 1, "outer_planes_before_relaxing": "Pt₂, Pr at 1.0 Å, Pt₂ at 1.9 Å, Pr at 2.9 Å", "on_the_relaxed_bare_face": "each element's outermost atom lies at a depth of 0.0 Å for Pt and 0.5 Å for Pr", "bare_work_function_eV": 4.23}, "film": {"formula": "YSi2", "space_group": "I4_1/amd", "lattice_lengths_A": [3.953, 3.953, 14.593], "face": "(001)", "cells_in_the_ending": 1, "outer_planes_before_relaxing": "Si, Y at 1.2 Å, Si at 2.4 Å", "on_the_relaxed_bare_face": "each element's outermost atom lies at a depth of 0.0 Å for Si and 1.1 Å for Y", "note": "The lattice lengths are the unstrained crystal's, and the bare levels the strained film's.", "bare_work_function_eV": 4.51}, "fit": "2 cells of YSi₂(001) on 1 of PrPt₂(100), with [110] along [011], in 30.2 Å² and 42 atoms; the film is strained by −1.7% and −1.7% in the plane and +2.5% along its normal", "values": {"work_of_separation_J_per_m2": 3.51, "shortest_distance_across_A": 2.36, "contact_potential_eV": 0.29}, "standard_errors": {}, "definitions": {"work_of_separation_J_per_m2": "The energy to part the interface into two relaxed slabs, with the film still strained.", "shortest_distance_across_A": "The shortest distance between an atom of the substrate and one of the film.", "contact_potential_eV": "The film's work function less the substrate's, on the bare faces that join."}, "search": ["the learned potential PET-MAD, with D3's dispersion, relaxed 30 placings of 3 pairs of endings, and has a work of separation of 3.37 J/m² for this one", "PrPt₂ ends, before relaxing and in one cell of its face, in Pt₂, Pr at 1.0 Å, Pt₂ at 1.9 Å, Pr at 2.9 Å", "YSi₂ ends, before relaxing and in one cell of its face, in Si, Y at 1.2 Å, Si at 2.4 Å", "the potential has no spin, and was given La in place of Pr"], "other_endings": ["in the same DFT with PrPt₂ ending in Pt, Pr at 1.0 Å, Pt₂ at 1.9 Å, Pr at 2.9 Å (the cut goes through a plane of Pt₂, and leaves it partly filled, with Pt), which ranks 0.70 J/m² behind: contact potential +0.82 eV and work of separation 2.85 J/m², with a bare work function of 3.69 eV for PrPt₂ and Si–Pt nearest across (its joined cell's furthest atom, of Si, moved 0.45 Å)", "in the same DFT with PrPt₂ ending in Pr, Pt₂ at 1.0 Å, Pr at 1.9 Å, Pt₂ at 2.9 Å, which ranks 0.95 J/m² behind: contact potential +1.58 eV and work of separation 2.46 J/m², with a bare work function of 2.93 eV for PrPt₂ and Si–Pt nearest across (its joined cell's furthest atom, of Y, moved 0.48 Å)"], "bonding": "shortest distance across 2.36 Å (Si–Pt, the film's atom first); contacts within 1.17 times their covalent radii and 0.7 Å of both atoms' shortest: Si–Pt 13.3 per nm² at 2.36–2.40 Å, Si–Pr 3.3 per nm² at 2.87 Å", "structure": {"cell_A": [[5.493, 0.0, 0.0], [0.0, 5.493, 0.0], [0.0, 0.0, 38.4]], "symbols": "Pr Pt Pt Pr Pt Pt Pr Pt Pt Pr Pt Pt Pr Pt Pt Pr Pt Pt Si Y Si Si Y Si Si Y Si Si Y Si Si Y Si Si Y Si Si Y Si Si Y Si", "substrate_atoms": 18, "positions_from_the_learned_potential_A": [[2.74, 2.76, 6.58], [4.17, 5.49, 7.54], [1.32, 0.0, 7.53], [5.49, 2.75, 8.49], [2.75, 1.39, 9.42], [2.74, 4.11, 9.42], [0.0, 0.0, 10.44], [1.38, 2.75, 11.41], [4.13, 2.75, 11.4], [2.76, 0.0, 12.42], [5.49, 4.11, 13.36], [5.49, 1.38, 13.36], [2.7, 2.75, 14.36], [4.15, 5.49, 15.3], [1.41, 5.49, 15.27], [5.42, 2.73, 16.38], [2.8, 1.36, 17.32], [2.81, 4.14, 17.32], [2.93, 4.13, 31.82], [0.19, 4.13, 30.7], [2.94, 4.13, 29.52], [4.31, 2.75, 28.23], [4.31, 0.0, 27.03], [4.31, 2.75, 25.9], [0.18, 4.12, 24.59], [2.93, 4.11, 23.44], [0.15, 4.16, 22.21], [4.28, 5.48, 20.84], [4.3, 2.74, 19.86], [4.46, 5.49, 18.39], [0.19, 1.38, 31.82], [2.94, 1.38, 30.7], [0.19, 1.38, 29.52], [1.56, 5.49, 28.23], [1.56, 2.75, 27.03], [1.56, 0.0, 25.9], [2.93, 1.38, 24.59], [0.19, 1.38, 23.44], [2.97, 1.33, 22.24], [1.57, 2.75, 21.06], [1.53, 0.01, 19.82], [1.54, 2.76, 18.76]], "relaxed_positions_A": [[2.74, 2.76, 6.58], [4.17, 5.49, 7.54], [1.32, 0.0, 7.53], [5.49, 2.75, 8.49], [2.75, 1.39, 9.42], [2.74, 4.11, 9.42], [0.0, 0.0, 10.44], [1.38, 2.75, 11.41], [4.13, 2.75, 11.4], [2.75, 0.0, 12.4], [5.5, 4.12, 13.33], [5.49, 1.38, 13.32], [2.71, 2.75, 14.33], [4.14, 5.5, 15.24], [1.4, 5.51, 15.23], [5.42, 2.76, 16.3], [2.79, 1.36, 17.23], [2.79, 4.14, 17.23], [2.9, 4.11, 31.83], [0.16, 4.11, 30.71], [2.91, 4.12, 29.53], [4.28, 2.73, 28.24], [4.28, -0.01, 27.04], [4.28, 2.74, 25.91], [0.15, 4.11, 24.6], [2.91, 4.11, 23.39], [0.14, 4.16, 22.17], [4.29, 5.49, 20.75], [4.28, 2.74, 19.8], [4.47, 5.5, 18.27], [0.16, 1.37, 31.83], [2.91, 1.37, 30.71], [0.16, 1.37, 29.53], [1.53, 5.48, 28.24], [1.53, 2.74, 27.04], [1.53, -0.01, 25.91], [2.9, 1.36, 24.6], [0.17, 1.37, 23.4], [2.96, 1.33, 22.18], [1.55, 2.74, 20.98], [1.53, 0.0, 19.77], [1.53, 2.74, 18.67]], "largest_force_eV_per_A": 0.03}, "run_times": ["structure search with the learned potential PET-MAD and D3 (42 atoms): 139 s on 16 vCPUs (AMD EPYC).", "r²SCAN+rVV10 relaxation of a slab in our DFT code, 7 runs (18 to 42 atoms): 27 to 109 s each on 16 vCPUs (AMD EPYC, Intel Xeon).", "r²SCAN+rVV10 single point of a slab in our DFT code, 7 runs (18 to 42 atoms): 13 to 77 s each on 16 vCPUs (AMD EPYC)."]}